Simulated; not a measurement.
{"formula": "Ba2LaInTe5", "space_group": "Cmc2_1", "property": "orbital make-up of the electronic states", "method": {"name": "r²SCAN+rVV10, with Löwdin's projections of the states", "program": "our DFT code", "known_error": "In our tests on 61 crystals, our DFT code and VASP agreed within 0.05 eV on a centre and 1 point on a share nine times in ten, but another choice of orbitals often changes a share by 10 to 60% of itself, and typically moves a centre by 0.1 eV, or by 0.3 for an early metal's d and 0.7 for a metal's p."}, "notes": ["Our DFT code projects the states on free atoms' orbitals, made orthogonal by Löwdin's method, and our own script averages over energy, so counts and shares are approximate.", "A shell's centre is the mean energy of the middle 80% of its filled states, over all its element's atoms, and its marks are the means around their 10% and 90% points. Its count includes its share of the bonds, so a formally empty shell has one too.", "Energies are from the valence-band top, and states are counted down to −12 eV, or −17 for Ba 5p, La 5d, In 5s, In 5p, Te 5s and Te 5p. A shell may have gaps between its marks, so its centre is a mean and needn't be a level. Weight in a distant band can pull a mark far out, and the centre too.", "The shares of the highest filled and the lowest empty state are means over any states that are degenerate with them. Those within 0.3 eV can differ, since a flatter band nearby can outweigh that state.", "The rest of the states lies in shells that aren't named, such as most elements' outer s, or in no orbital, as between the atoms. Most metals' empty p shells aren't projected on, so their neighbours' counts and shares take in part of that weight.", "The empty d shell of Ba is projected on for the shares, and not for the counts.", "The d shells of Ba and La are wide enough to take in part of the neighbours' states, so their weight in the filled states can be too high.", "The f shell of La is empty in the free atom, so its count is mixed in from other states, and its weight in the filled states depends much on the projection.", "These states are calculated without spin–orbit coupling, which would split Ba 5p, In 5p and Te 5p.", "The remaining notes are on the crystal's structure and ground state.", "Without spin–orbit coupling, a narrow gap in r²SCAN+rVV10 of a compound of Sb, Te, Hg or Tl can be too wide as well as too narrow.", "With spin–orbit coupling a gap in r²SCAN+rVV10 is usually too narrow, so it needn't be nearer the real one than the gap without."], "structure": {"cell": {"a": 4.631, "b": 20.497, "c": 14.202}, "sites": [["Ba", "4a", 0, 0.1173, 0], ["Ba", "4a", 0, 0.1267, 0.3629], ["La", "4a", 0, 0.2083, 0.664], ["In", "4a", 0, 0.4439, 0.2479], ["Te", "4a", 0, 0.0449, 0.6323], ["Te", "4a", 0, 0.2929, 0.0118], ["Te", "4a", 0, 0.3129, 0.3241], ["Te", "4a", 0, 0.3604, 0.6796], ["Te", "4a", 0, 0.496, 0.9203]], "relaxed_in": "r²SCAN+rVV10", "starting_structure": "a calculated one from the Alexandria database"}, "values": {"filled_shells": {"Ba 5p": {"electrons_per_atom": 6.0, "centre_eV": -12.87, "lower_mark_eV": -13.0, "upper_mark_eV": -12.4}, "La 5d": {"electrons_per_atom": 1.9, "centre_eV": null, "lower_mark_eV": null, "upper_mark_eV": -0.8}, "La 4f": {"electrons_per_atom": 0.2, "centre_eV": -0.89, "lower_mark_eV": -3.3, "upper_mark_eV": -0.3}, "In 5s": {"electrons_per_atom": 1.1, "centre_eV": -5.82, "lower_mark_eV": -10.8, "upper_mark_eV": -3.7}, "In 5p": {"electrons_per_atom": 1.8, "centre_eV": null, "lower_mark_eV": null, "upper_mark_eV": -1.3}, "Te 5s": {"electrons_per_atom": 1.8, "centre_eV": -10.01, "lower_mark_eV": -11.1, "upper_mark_eV": -8.4}, "Te 5p": {"electrons_per_atom": 4.8, "centre_eV": -1.53, "lower_mark_eV": -3.2, "upper_mark_eV": -0.5}}, "shares_within_0.3_eV_of_the_valence_band_top_percent": {"Te 5p": 88, "La 4f": 3, "Ba 5d": 3, "La 5d": 2, "In 5p": 1, "Te 5s": 1, "the rest": 2}, "shares_within_0.3_eV_of_the_conduction_band_bottom_percent": {"In 5s": 36, "Te 5p": 34, "In 5p": 10, "Te 5s": 7, "Ba 5d": 6, "La 5d": 3, "La 4f": 1, "the rest": 4}, "shares_of_the_highest_filled_state_percent": {"Te 5p": 90, "La 4f": 5, "Ba 5d": 2, "La 5d": 1, "In 5p": 1, "the rest": 2}, "shares_of_the_lowest_empty_state_percent": {"In 5s": 38, "Te 5p": 31, "Te 5s": 10, "In 5p": 9, "Ba 5d": 6, "La 5d": 2, "La 4f": 1, "the rest": 4}}, "ground_state": {"method": "r²SCAN+rVV10", "program": "our DFT code", "energy_above_hull_meV_per_atom": 0, "magnetic_order": "none"}, "notes_on_the_results": {"notes": ["Part of La 5d lies far down, among the s bands, which pull its lower mark down to −8.8 eV, and can pull its centre too, which comes out at −2.30 eV, so neither is given as a value.", "Part of In 5p lies far down, among the s bands, which pull its lower mark down to −10.7 eV, and can pull its centre too, which comes out at −4.32 eV, so neither is given as a value.", "The highest energy at which Ba 5p holds most of the states is −12.68 eV, and the next band begins 1.40 eV above that."]}, "run_times": {"this_property": ["Our DFT code, r²SCAN+rVV10 single point with density of states, 2 runs (18 atoms, 147 k-points, 576-point k-mesh for the density of states): 3.8 to 4.7 min each on 16 vCPUs (AMD EPYC).", "Of these, the runs added for the analysis of the shells (methods run: r²SCAN+rVV10) used 61 vCPU-minutes.", "Of these, the runs added for the analysis of the band edges (methods run: r²SCAN+rVV10) used 74 vCPU-minutes.", "A calculation may also rest on runs that weren't added for it."]}}